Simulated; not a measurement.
{"material": "Mg₂Er on Si(111)", "family": "metallic compounds on silicon and germanium", "design": {"semiconductor": "Si", "face": "(111)", "contact": "Mg2Er"}, "name": "Mg₂Er on Si(111)", "semiconductor": "Si", "semiconductor_face": "(111)", "contact": "Mg2Er", "contact_structure": "relaxed from COD 1524755", "contact_space_group": "P6_3/mmc", "spin": "none, so any magnetic order is left out", "terminating_element": null, "segregated_element": null, "method": "Periodic cells of alternating semiconductor and contact, each with two interfaces and its own orientation of the contact, which takes the strain. The learned potential PET-MAD chose each cell's endings and arrangement. Our DFT code then relaxed all but the semiconductor's middle in r²SCAN (PAW, 480 eV). A barrier joins r²SCAN's Fermi level to the bulk's HSE06 band edges through the electrostatic potential in that middle, with spin–orbit coupling in the valence edge. It and the interface energy are means of the cell's two interfaces. The interface energy is against the bulk semiconductor and the strained contact, whose strain energy is the learned potential's, at the chemical potentials given, which are in the middle of any range that is left free, and against the pure element for any added atoms. That with no reservoir has each cell at the potentials that favour it least, of those that the two crystals allow. A relaxation has settled once its forces are under 0.12 eV/Å and the next step promises under 0.03 eV, or once they are under 0.35 eV/Å and two steps have gained under 0.03 eV.", "check_against_measurements": {"summary": "This method failed its comparison with measurements on such contacts. Against published barriers of 12 compound contacts on Si and Ge, half of them sputtered nitrides and most with one reading, it was 0.30 eV off (root mean square). The difference between two contacts was 0.36 eV off, which is worse than the 0.26 eV of predicting none, and had the right sign in only 7 of 18 pairs that differ by 0.2 eV or more. Three of the nitrides, including the worst miss, had an amorphous layer at the interface, which the calculation lacks, but it fails without them too. SiGe and interface energies are unchecked. So these values are this method's, and aren't known to be a real contact's.", "properties": {}}, "known_limit": "Where our DFT code holds a lanthanide's 4f shell in the core, it uses pslibrary's PAW files with an added f projector. That projector was set by agreement with VASP, so a repeat in VASP isn't wholly independent.", "notes": ["the 4f electrons of Er are held in the core, as for a trivalent atom", "every interface is clean and at 0 K; the search lets the outer 3 to 4 Å of each crystal mix, which for a reactive metal can take up most or all of the contact, as that may be only 11 Å thick", "the search is short and can miss the lowest arrangement, and the barriers have no image lowering or band bending", "the k-mesh is shifted to leave out the zone's centre, so states at a band's very edge aren't sampled; a negative barrier means that the Fermi level lies in the band, and its size is rough", "VASP supplied the band edges' small steps from the k-mesh to the true extrema, and the spin–orbit shift", "the learned potential was given Y in place of Er"], "caution": "Some of these results are doubtful; see the notes after them.", "electron_barrier_eV": 0.23, "hole_barrier_eV": 0.89, "hse06_band_gap_eV": 1.12, "interface_energy_J_per_m2": -0.25, "interface_energy_with_no_reservoir_J_per_m2": -0.16, "values_are": "means over the cells", "cells_without_a_result": 0, "barrier_standard_error_eV": 0.14, "barrier_standard_error_is": "from the 0.14 eV by which such a contact's cells usually scatter", "chemical_potentials_against_the_elements_eV": {"Si": 0.0, "Mg": -0.06, "Er": -0.13}, "cells": [{"contact_face": "(0001)", "contact_strains_percent": [-2.1, -2.1], "area_angstrom2": 89.7, "formula": "Er21Mg27Si111", "electron_barrier_eV": 0.23, "hole_barrier_eV": 0.89, "interface_energy_J_per_m2": -0.25, "k_mesh": [4, 4, 1], "largest_force_eV_per_angstrom": 0.106, "relaxation_settled": true, "thickest_mixed_layer_angstrom": 1.4, "contact_atoms": 48, "contact_atoms_over_3.6_angstrom_from_the_semiconductors": 27, "structure_from_the_learned_potential": {"lattice_angstrom": [[-1.923, 9.993, 0.0], [-7.693, -6.662, 0.0], [1.686, 3.551, 37.678]], "species": ["Mg", "Mg", "Mg", "Mg", "Mg", "Mg", "Mg", "Mg", "Mg", "Er", "Er", "Er", "Mg", "Mg", "Mg", "Er", "Er", "Er", "Si", "Si", "Si", "Si", "Si", "Si", "Si", "Si", "Si", "Si", "Er", "Si", "Si", "Si", "Si", "Si", "Si", "Si", "Si", "Si", "Si", "Si", "Si", "Si", "Si", "Si", "Si", "Si", "Si", "Si", "Si", "Si", "Si", "Si", "Si", "Si", "Si", "Si", "Si", "Si", "Si", "Si", "Si", "Si", "Si", "Si", "Si", "Si", "Si", "Si", "Si", "Si", "Si", "Si", "Si", "Si", "Si", "Si", "Si", "Si", "Si", "Si", "Si", "Si", "Si", "Si", "Si", "Si", "Si", "Si", "Si", "Si", "Si", "Si", "Si", "Si", "Si", "Si", "Si", "Si", "Si", "Si", "Si", "Si", "Si", "Si", "Si", "Si", "Si", "Si", "Si", "Si", "Si", "Si", "Si", "Si", "Si", "Si", "Si", "Si", "Si", "Si", "Er", "Si", "Si", "Si", "Er", "Si", "Si", "Si", "Si", "Si", "Si", "Si", "Er", "Er", "Er", "Mg", "Mg", "Mg", "Er", "Er", "Er", "Mg", "Mg", "Mg", "Mg", "Mg", "Mg", "Mg", "Mg", "Mg", "Er", "Er", "Er", "Mg", "Mg", "Mg", "Er", "Er", "Er"], "cartesian_positions_angstrom": [[-7.431, -3.598, -16.359], [-4.512, 4.833, -16.343], [-8.303, 1.419, -16.32], [-3.572, 7.562, -16.249], [-6.396, -0.745, -16.236], [-2.57, 2.548, -16.228], [-4.478, -3.012, -16.213], [-5.479, 1.976, -16.199], [-0.68, 0.366, -16.19], [-1.616, 5.349, -14.632], [-7.426, 4.127, -14.417], [-3.52, -0.174, -14.212], [-6.303, -2.61, -13.837], [-4.243, 3.376, -13.769], [-2.098, 8.639, -13.744], [-4.672, 6.682, -13.11], [-1.237, 2.076, -13.004], [-6.61, 0.617, -12.915], [-6.412, -4.706, -11.917], [-6.064, 4.627, -11.882], [-2.441, 5.208, -11.87], [-4.957, -1.554, -11.844], [-4.003, 1.838, -11.574], [-1.791, -0.795, -11.571], [-8.016, 2.453, -11.511], [-8.576, 0.24, -10.687], [-2.412, 3.248, -10.6], [-4.822, -3.507, -10.589], [-7.511, -2.37, -10.549], [-7.724, -6.238, -10.566], [-5.884, 2.801, -10.54], [-3.252, 7.055, -10.54], [-3.732, -0.15, -10.494], [-7.764, 0.006, -8.361], [-5.622, -3.373, -8.294], [-1.983, 3.321, -8.27], [-3.806, 6.698, -8.273], [-5.76, 3.245, -8.231], [-0.015, 0.072, -8.234], [-3.855, -0.022, -8.173], [-7.676, -2.236, -7.534], [-3.863, 4.466, -7.478], [-7.664, 4.418, -7.465], [-5.814, 1.048, -7.46], [-1.92, 7.806, -7.446], [-1.943, 1.124, -7.437], [-3.792, -2.221, -7.428], [-7.693, -2.221, -5.104], [-1.923, 7.773, -5.104], [-5.77, 1.11, -5.104], [-7.693, 4.442, -5.104], [-1.923, 1.11, -5.104], [-3.846, 4.442, -5.104], [-3.846, -2.221, -5.104], [-5.77, -1.11, -4.318], [-7.693, 2.221, -4.318], [-3.846, 2.221, -4.318], [-5.77, 5.552, -4.318], [-7.693, -4.442, -4.318], [-1.923, 5.552, -4.318], [-1.923, -1.11, -4.318], [-5.77, -1.11, -1.963], [-7.693, 2.221, -1.963], [-3.846, 2.221, -1.963], [-5.77, 5.552, -1.963], [-7.693, -4.442, -1.963], [-1.923, 5.552, -1.963], [-1.923, -1.11, -1.963], [-3.846, 0.0, -1.178], [-5.77, 3.331, -1.178], [-1.923, 3.331, -1.178], [-3.846, 6.662, -1.178], [-5.77, -3.331, -1.178], [-7.693, 0.0, -1.178], [-1.923, 9.993, -1.178], [-3.846, 0.0, 1.178], [-5.77, 3.331, 1.178], [-1.923, 3.331, 1.178], [-3.846, 6.662, 1.178], [-5.77, -3.331, 1.178], [-7.693, 0.0, 1.178], [-1.923, 9.993, 1.178], [-1.923, 1.11, 1.963], [-3.846, 4.442, 1.963], [-7.693, -2.221, 1.963], [-1.923, 7.773, 1.963], [-3.846, -2.221, 1.963], [-5.77, 1.11, 1.963], [-7.693, 4.442, 1.963], [-1.923, 1.11, 4.318], [-3.846, 4.442, 4.318], [-7.693, -2.221, 4.318], [-1.923, 7.773, 4.318], [-3.846, -2.221, 4.318], [-5.77, 1.11, 4.318], [-7.693, 4.442, 4.318], [-7.693, -4.442, 5.104], [-1.923, 5.552, 5.104], [-5.77, -1.11, 5.104], [-7.693, 2.221, 5.104], [-1.923, -1.11, 5.104], [-3.846, 2.221, 5.104], [-5.77, 5.552, 5.104], [-7.649, 2.176, 7.359], [-3.868, 2.198, 7.464], [-5.738, 5.593, 7.48], [-5.779, -1.12, 7.464], [-1.942, -1.098, 7.475], [-1.897, 5.595, 7.485], [-7.703, -4.444, 7.551], [-5.798, 3.354, 8.137], [-9.557, 3.239, 8.202], [-7.65, 0.023, 8.295], [-3.88, -0.014, 8.308], [-5.741, -3.328, 8.321], [-3.814, 6.726, 8.347], [-2.019, 3.365, 8.349], [-8.623, 2.28, 10.202], [-6.372, 3.203, 10.379], [-2.776, 3.443, 10.618], [-7.942, -4.939, 10.664], [-4.184, -0.015, 10.674], [-5.453, -3.31, 10.672], [-3.922, 7.218, 10.686], [-1.172, 6.046, 10.791], [-4.57, 2.178, 11.508], [-6.364, 4.952, 11.885], [-2.578, 8.766, 11.922], [-3.861, 5.251, 11.956], [-6.153, -0.206, 12.019], [-2.41, 0.458, 12.131], [-7.034, -2.475, 12.153], [-3.897, -2.138, 12.765], [-7.504, 2.265, 12.94], [-1.957, 3.285, 13.308], [-6.39, -4.514, 13.831], [-2.455, 6.686, 13.849], [-4.447, 1.013, 13.961], [-5.09, 4.464, 14.504], [-1.193, -0.064, 14.609], [-6.975, -1.094, 14.652], [-4.131, 7.211, 16.359], [-5.04, -3.327, 16.365], [-7.929, 3.86, 16.378], [-6.054, 1.686, 16.41], [-8.884, 1.13, 16.411], [-2.185, 4.96, 16.423], [-7.984, -3.882, 16.434], [-3.118, 2.231, 16.437], [-4.096, -0.604, 16.465], [-6.994, -1.125, 18.29], [-1.219, 0.001, 18.277], [-5.055, 4.445, 18.268], [-2.502, 6.64, 18.916], [-4.401, 1.131, 18.927], [-6.359, -4.429, 18.917], [-1.86, 3.332, 19.606], [-3.78, -2.231, 19.532], [-7.624, 2.224, 19.49]]}, "structure_relaxed_in_r2scan": {"lattice_angstrom": [[-1.923, 9.993, 0.0], [-7.693, -6.662, 0.0], [1.732, 3.543, 37.484]], "species": ["Mg", "Mg", "Mg", "Mg", "Mg", "Mg", "Mg", "Mg", "Mg", "Er", "Er", "Er", "Mg", "Mg", "Mg", "Er", "Er", "Er", "Si", "Si", "Si", "Si", "Si", "Si", "Si", "Si", "Si", "Si", "Er", "Si", "Si", "Si", "Si", "Si", "Si", "Si", "Si", "Si", "Si", "Si", "Si", "Si", "Si", "Si", "Si", "Si", "Si", "Si", "Si", "Si", "Si", "Si", "Si", "Si", "Si", "Si", "Si", "Si", "Si", "Si", "Si", "Si", "Si", "Si", "Si", "Si", "Si", "Si", "Si", "Si", "Si", "Si", "Si", "Si", "Si", "Si", "Si", "Si", "Si", "Si", "Si", "Si", "Si", "Si", "Si", "Si", "Si", "Si", "Si", "Si", "Si", "Si", "Si", "Si", "Si", "Si", "Si", "Si", "Si", "Si", "Si", "Si", "Si", "Si", "Si", "Si", "Si", "Si", "Si", "Si", "Si", "Si", "Si", "Si", "Si", "Si", "Si", "Si", "Si", "Si", "Er", "Si", "Si", "Si", "Er", "Si", "Si", "Si", "Si", "Si", "Si", "Si", "Er", "Er", "Er", "Mg", "Mg", "Mg", "Er", "Er", "Er", "Mg", "Mg", "Mg", "Mg", "Mg", "Mg", "Mg", "Mg", "Mg", "Er", "Er", "Er", "Mg", "Mg", "Mg", "Er", "Er", "Er"], "cartesian_positions_angstrom": [[-7.46, -3.589, -16.299], [-4.575, 4.84, -16.297], [-8.324, 1.429, -16.26], [-3.603, 7.567, -16.212], [-6.424, -0.739, -16.177], [-2.598, 2.548, -16.194], [-4.505, -3.003, -16.144], [-5.503, 1.975, -16.134], [-0.688, 0.372, -16.14], [-1.672, 5.348, -14.704], [-7.454, 4.146, -14.434], [-3.516, -0.154, -14.182], [-6.371, -2.613, -13.781], [-4.281, 3.382, -13.752], [-2.088, 8.621, -13.713], [-4.659, 6.683, -13.076], [-1.252, 2.147, -13.004], [-6.704, 0.538, -12.946], [-6.448, -4.719, -11.941], [-6.091, 4.609, -11.938], [-2.346, 5.256, -11.933], [-4.97, -1.505, -11.85], [-3.989, 1.831, -11.579], [-1.812, -0.784, -11.614], [-7.987, 2.451, -11.544], [-8.54, 0.24, -10.645], [-2.378, 3.273, -10.621], [-4.82, -3.49, -10.631], [-7.492, -2.353, -10.522], [-7.72, -6.26, -10.605], [-5.867, 2.815, -10.553], [-3.241, 7.06, -10.55], [-3.714, -0.147, -10.471], [-7.759, 0.004, -8.334], [-5.612, -3.385, -8.321], [-1.966, 3.318, -8.294], [-3.795, 6.69, -8.271], [-5.749, 3.254, -8.241], [-0.004, 0.051, -8.262], [-3.841, -0.019, -8.157], [-7.661, -2.237, -7.525], [-3.84, 4.458, -7.479], [-7.662, 4.414, -7.474], [-5.807, 1.053, -7.459], [-1.916, 7.797, -7.435], [-1.919, 1.124, -7.442], [-3.785, -2.23, -7.434], [-7.693, -2.221, -5.104], [-1.923, 7.773, -5.104], [-5.77, 1.11, -5.104], [-7.693, 4.442, -5.104], [-1.923, 1.11, -5.104], [-3.846, 4.442, -5.104], [-3.846, -2.221, -5.104], [-5.77, -1.11, -4.318], [-7.693, 2.221, -4.318], [-3.846, 2.221, -4.318], [-5.77, 5.552, -4.318], [-7.693, -4.442, -4.318], [-1.923, 5.552, -4.318], [-1.923, -1.11, -4.318], [-5.77, -1.11, -1.963], [-7.693, 2.221, -1.963], [-3.846, 2.221, -1.963], [-5.77, 5.552, -1.963], [-7.693, -4.442, -1.963], [-1.923, 5.552, -1.963], [-1.923, -1.11, -1.963], [-3.846, 0.0, -1.178], [-5.77, 3.331, -1.178], [-1.923, 3.331, -1.178], [-3.846, 6.662, -1.178], [-5.77, -3.331, -1.178], [-7.693, 0.0, -1.178], [-1.923, 9.993, -1.178], [-3.846, 0.0, 1.178], [-5.77, 3.331, 1.178], [-1.923, 3.331, 1.178], [-3.846, 6.662, 1.178], [-5.77, -3.331, 1.178], [-7.693, 0.0, 1.178], [-1.923, 9.993, 1.178], [-1.923, 1.11, 1.963], [-3.846, 4.442, 1.963], [-7.693, -2.221, 1.963], [-1.923, 7.773, 1.963], [-3.846, -2.221, 1.963], [-5.77, 1.11, 1.963], [-7.693, 4.442, 1.963], [-1.923, 1.11, 4.318], [-3.846, 4.442, 4.318], [-7.693, -2.221, 4.318], [-1.923, 7.773, 4.318], [-3.846, -2.221, 4.318], [-5.77, 1.11, 4.318], [-7.693, 4.442, 4.318], [-7.693, -4.442, 5.104], [-1.923, 5.552, 5.104], [-5.77, -1.11, 5.104], [-7.693, 2.221, 5.104], [-1.923, -1.11, 5.104], [-3.846, 2.221, 5.104], [-5.77, 5.552, 5.104], [-7.662, 2.163, 7.363], [-3.875, 2.195, 7.473], [-5.74, 5.597, 7.487], [-5.792, -1.123, 7.46], [-1.933, -1.094, 7.492], [-1.888, 5.6, 7.491], [-7.691, -4.442, 7.56], [-5.812, 3.352, 8.141], [-9.544, 3.242, 8.238], [-7.64, 0.022, 8.325], [-3.889, -0.02, 8.307], [-5.736, -3.324, 8.338], [-3.812, 6.724, 8.363], [-2.017, 3.361, 8.346], [-8.624, 2.247, 10.241], [-6.38, 3.225, 10.398], [-2.708, 3.43, 10.641], [-7.891, -4.967, 10.723], [-4.174, -0.078, 10.673], [-5.455, -3.31, 10.686], [-3.933, 7.212, 10.708], [-1.167, 6.072, 10.802], [-4.556, 2.159, 11.472], [-6.373, 4.957, 11.92], [-2.585, 8.775, 11.928], [-3.84, 5.229, 11.944], [-6.183, -0.168, 11.981], [-2.394, 0.481, 12.102], [-7.053, -2.451, 12.141], [-3.915, -2.134, 12.752], [-7.501, 2.283, 12.928], [-1.95, 3.28, 13.307], [-6.428, -4.51, 13.793], [-2.426, 6.687, 13.812], [-4.442, 1.019, 13.916], [-5.086, 4.512, 14.497], [-1.234, -0.057, 14.576], [-6.954, -1.094, 14.624], [-4.132, 7.217, 16.308], [-5.043, -3.32, 16.303], [-7.949, 3.858, 16.308], [-6.057, 1.706, 16.336], [-8.879, 1.136, 16.355], [-2.163, 4.968, 16.359], [-7.99, -3.884, 16.368], [-3.119, 2.247, 16.369], [-4.1, -0.601, 16.416], [-6.997, -1.12, 18.229], [-1.229, 0.017, 18.2], [-5.036, 4.45, 18.217], [-2.485, 6.653, 18.824], [-4.393, 1.128, 18.837], [-6.344, -4.435, 18.819], [-1.834, 3.33, 19.515], [-3.754, -2.234, 19.402], [-7.606, 2.241, 19.356]]}}], "notes_on_the_results": {"notes": ["a negative interface energy may mean that the two crystals gain by reacting, or may come from where a free chemical potential was put in its range. The barrier is that of the arrangements found, and another search could give a different one", "the search could add or remove atoms at the chemical potentials given, as if from a reservoir, and the interface energy includes what that gained; had the two crystals been their only source, with pure elements left over, the same cells would give −0.16 J/m², or less if those elements reacted in turn"]}, "run_times": ["structure search with the learned potential PET-MAD (159 atoms): 533 s on 16 vCPUs (Intel Xeon).", "r²SCAN relaxation in our DFT code (159 atoms): 199 s on 16 vCPUs (Intel Xeon).", "r²SCAN single point in our DFT code (159 atoms): 819 s on 16 vCPUs (AMD EPYC)."]}